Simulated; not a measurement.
{"formula": "SrGeS2", "space_group": "Pm", "property": "refractive index and optical absorption", "method": {"name": "r²SCAN by independent particles, moved to HSE06's gap, without excitons, local fields, phonons or spin–orbit coupling", "program": "dft", "known_error": "In our tests on 54 crystals with direct gaps over 1.2 eV, it missed the refractive index measured below the gap by 3% on average, while Abbe numbers were about a quarter too high, and absorption near the edge was often only half the measured."}, "notes": ["The onsets share the error of HSE06's gap. In our tests on 150 semiconductors to which it gave 1 to 4 eV, HSE06 missed the measured gap by 0.3 eV on average, and was up to about 1 eV too narrow in ionic ones.", "Coordinates of k are in the reciprocal axes of the conventional cell."], "values": {"refractive_index_at_long_wavelengths": 2.79, "electronic_permittivity": 7.81, "refractive_index_at_589_nm": 3.12, "refractive_index_at_589_nm_by_polarisation": {"at 51° from a": 2.69, "at 35° from c": 2.86, "along b": 3.72}, "birefringence_at_long_wavelengths": 0.524, "birefringence_at_589_nm": 1.024, "abbe_number": null, "onset_of_direct_absorption_at_1_per_μm_eV": 1.42, "onset_above_band_gap_eV": 0.01, "onset_of_direct_absorption_at_10_per_μm_eV": 2.17, "direct_absorption_at_589_nm_per_μm": 9.2, "efficiency_of_an_ideal_solar_cell_0.5_μm_thick_by_direct_absorption_percent": 32.3}, "structure": {"cell": {"a": 4.174, "b": 4.06, "c": 5.79, "beta": 106.62}, "sites": [["Sr", "1a", 0, 0, 0], ["Ge", "1b", 0.369, 0.5, 0.4667], ["S", "1a", 0.7091, 0, 0.4406], ["S", "1b", 0.4555, 0.5, 0.873]], "relaxed_in": "r²SCAN", "starting_structure": "a calculated one from the Alexandria database"}, "ground_state": {"method": "r²SCAN", "program": "dft", "energy_above_hull_meV_per_atom": 68, "magnetic_order": "none"}, "notes_on_the_results": {"notes": ["Every transition is moved up by 0.31 eV, which makes the least direct gap 1.41 eV, as in HSE06. That is also its band gap, to within 0.02 eV.", "The transition across r²SCAN's least direct gap, at the zone-boundary point k = (0.5, 0, −0.5), is allowed: its Kane energy 2|p|²/m is 1.23 eV, as a mean over polarisations.", "Some polarisation reaches 1 per μm at 1.41 eV, and at 1.55 eV all of them do, a spread of 0.14 eV. The first polarisation lies nearly perpendicular to the bc plane and the last at 7° from c, 89° apart.", "Up to 8 eV, the mean ε₂, smoothed, has peaks of 7.9 at 3.5 eV, 6.5 at 4.5 eV, 8.4 at 5.1 eV and 9.0 at 6.3 eV.", "Light of 589 nm lies above the direct gap, so the index there is the real part of a complex one, which we haven't tested and which can change fast with the wavelength. The mean index doesn't rise from 656 nm to 486, where it is 3.11 and 2.99, so it has no Abbe number.", "Sunlight (AM1.5G) offers 32.8 mA/cm² above the band gap of 1.40 eV, of which a film 500 nm thick on a mirror, with no reflection at its front, absorbs 31.8. With only the radiative loss of a perfect absorber with that gap, a film's efficiency would be 32.3%.", "The remaining notes are on the crystal's structure and ground state.", "At its size, the gap in r²SCAN is typically 20 to 40% too narrow, by our tests, and can be under half the real one."]}, "run_times": {"this_property": ["HSE06 single point with band energies (4 atoms, 180 k-points, bands at 4 k-points): 15 s on 16 vCPUs (AMD EPYC).", "r²SCAN single point with independent-particle optics, 2 runs (4 atoms, 180 k-points): 8 s (1 k-point for the optics, 12 empty bands) and 3.4 min (24 empty bands) on 4 vCPUs (AMD EPYC).", "Together these used 18 vCPU-minutes."]}}